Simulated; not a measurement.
{"formula": "Zn2VN3", "space_group": "Cmc2_1", "property": "phonon spectrum", "method": {"name": "harmonic phonons by finite displacements in r²SCAN", "program": "The DFT code for the forces and phonopy 4.13 for the interpolation, with our own scripts for the force constants and sums", "known_error": "In our tests of r²SCAN on insulators without moments, the highest optical frequency at Γ, without any longitudinal shift, was typically 1.3% from the measured one (91 crystals) and the entropy at 298 K 1.2% (62), with nine in ten within about 6 and 4%, but one soft polar mode was 30% too low."}, "notes": ["The force constants are from frozen waves at 6 distinct wavevectors, on a superlattice that is at least 10 Å across.", "The LO–TO splitting is from Born charges and ε∞ found by perturbation theory with r²SCAN.", "The optical frequencies at Γ are without the shift of the longitudinal modes.", "The sums over the modes are given whether or not the crystal survives to each temperature, and leave out anharmonicity and thermal expansion.", "An instability between the calculated wavevectors could be missed, as could a weak one to a uniform strain.", "The Debye temperature is that of a Debye spectrum with the same mean frequency, and can lie far from the usual one, which rests on the sound waves.", "The dispersion's lines are in the reciprocal axes of the conventional cell, and run from Γ up to the wave that doubles the primitive cell. A point with * is interpolated, which is least sure for the lowest branches, and can make a real mode imaginary. At ζ = 0 the longitudinal modes have their shift for that direction.", "Wavevectors q are in the reciprocal axes of the conventional cell.", "The remaining notes are on the crystal's structure and ground state.", "The gap in r²SCAN is typically 20 to 30% too narrow, by our tests."], "structure": {"cell": {"a": 9.475, "b": 5.555, "c": 5.225}, "sites": [["Zn", "8b", 0.1665, 0.1642, 0], ["V", "4a", 0, 0.337, 0.4885], ["N", "4a", 0, 0.3548, 0.8453], ["N", "8b", 0.1524, 0.1803, 0.3869]], "relaxed_in": "r²SCAN", "starting_structure": "a calculated one from the Materials Project"}, "values": {"has_imaginary_modes": false, "highest_frequency_cm-1": 872, "optical_frequencies_at_gamma_cm-1": [113, 119, 149, 150, 167, 177, 185, 189, 192, 204, 248, 255, 279, 304, 342, 416, 436, 456, 466, 478, 480, 499, 505, 534, 534, 563, 610, 626, 665, 727, 731, 826, 835], "highest_longitudinal_frequency_at_gamma_cm-1": 872, "frequencies_at_zone_boundary_cm-1": {"q = (0, 0, 1/2)": [87, 87, 90, 90, 119, 119, 148, 148, 188, 188, 189, 189, 233, 233, 273, 273, 299, 299, 409, 409, 460, 460, 484, 484, 519, 519, 521, 521, 609, 609, 719, 719, 731, 731, 841, 841], "q = (1, 0, 0)": [95, 103, 110, 115, 131, 141, 143, 144, 169, 183, 193, 197, 215, 243, 255, 275, 318, 331, 422, 424, 435, 456, 479, 485, 491, 521, 526, 547, 574, 610, 616, 677, 739, 827, 848, 861], "q = (1/2, 1/2, 0)": [102, 105, 106, 111, 128, 148, 150, 155, 158, 174, 184, 194, 222, 236, 270, 286, 308, 325, 410, 417, 452, 455, 488, 497, 503, 503, 520, 532, 581, 611, 615, 706, 776, 802, 832, 845], "q = (1, 0, 1/2)": [121, 121, 126, 126, 126, 126, 148, 148, 154, 154, 185, 185, 250, 250, 271, 271, 307, 307, 412, 412, 466, 466, 469, 469, 489, 489, 522, 522, 615, 615, 670, 670, 804, 804, 841, 841], "q = (1/2, 1/2, 1/2)": [121, 121, 123, 123, 125, 125, 144, 144, 160, 160, 186, 186, 240, 240, 280, 280, 308, 308, 410, 410, 455, 455, 468, 468, 501, 501, 533, 533, 608, 608, 697, 697, 768, 768, 842, 842]}, "dispersion_cm-1": {"(ζ, 0, 0)": {"ζ = 0": [0, 0, 0, 113, 119, 149, 150, 167, 177, 185, 189, 192, 204, 248, 279, 284, 304, 342, 416, 436, 456, 475, 478, 480, 499, 519, 534, 534, 563, 610, 626, 665, 731, 826, 835, 872], "ζ = 1/2*": [57, 65, 114, 130, 135, 139, 145, 147, 164, 167, 184, 193, 210, 253, 268, 279, 313, 336, 426, 430, 446, 449, 475, 496, 501, 510, 533, 543, 569, 610, 622, 668, 736, 827, 840, 868], "ζ = 1": [95, 103, 110, 115, 131, 141, 143, 144, 169, 183, 193, 197, 215, 243, 255, 275, 318, 331, 422, 424, 435, 456, 479, 485, 491, 521, 526, 547, 574, 610, 616, 677, 739, 827, 848, 861]}, "(0, ζ, 0)": {"ζ = 0": [0, 0, 0, 113, 119, 149, 150, 167, 177, 185, 189, 192, 204, 255, 273, 279, 304, 344, 416, 436, 455, 466, 478, 488, 499, 505, 534, 537, 563, 610, 631, 727, 731, 790, 835, 841], "ζ = 1/2*": [85, 94, 108, 118, 136, 143, 147, 155, 159, 181, 181, 196, 221, 251, 267, 273, 308, 325, 403, 422, 453, 460, 483, 493, 506, 510, 520, 527, 580, 610, 617, 723, 757, 804, 833, 846], "ζ = 1": [95, 103, 110, 115, 131, 141, 143, 144, 169, 183, 193, 197, 215, 243, 255, 275, 318, 331, 422, 424, 435, 456, 479, 485, 491, 521, 526, 547, 574, 610, 616, 677, 739, 827, 848, 861]}, "(0, 0, ζ)": {"ζ = 0": [0, 0, 0, 113, 119, 149, 150, 167, 177, 185, 189, 192, 219, 248, 255, 279, 304, 342, 416, 455, 465, 466, 478, 480, 499, 505, 534, 537, 565, 626, 665, 727, 731, 755, 826, 856], "ζ = 1/4*": [51, 51, 105, 107, 114, 133, 135, 161, 171, 183, 189, 191, 223, 251, 262, 279, 300, 324, 410, 428, 459, 476, 478, 486, 509, 511, 521, 531, 582, 624, 685, 729, 732, 744, 830, 852], "ζ = 1/2": [87, 87, 90, 90, 119, 119, 148, 148, 188, 188, 189, 189, 233, 233, 273, 273, 299, 299, 409, 409, 460, 460, 484, 484, 519, 519, 521, 521, 609, 609, 719, 719, 731, 731, 841, 841]}}, "density_of_states": {"bin_width_cm-1": 50, "percent_of_modes": [0, 3, 17, 13, 4, 7, 5, 0, 7, 11, 10, 2, 5, 3, 3, 3, 6, 1]}, "mean_frequency_cm-1": 386, "mean_frequency_by_element_cm-1": {"Zn": 172, "V": 366, "N": 535}, "debye_temperature_of_the_mean_frequency_K": 740, "widest_gap_cm-1": 59, "branch_groups": [{"branches": 16, "range_cm-1": [0, 287], "kinetic_energy_percent": {"Zn": 70, "V": 19, "N": 11}}, {"branches": 2, "range_cm-1": [297, 344], "kinetic_energy_percent": {"V": 61, "N": 26, "Zn": 14}}, {"branches": 10, "range_cm-1": [403, 547], "kinetic_energy_percent": {"N": 92}}, {"branches": 8, "range_cm-1": [563, 872], "kinetic_energy_percent": {"N": 82, "V": 18}}], "zero_point_energy_meV_per_atom": 71.8, "vibrational_free_energy_meV_per_atom": {"50 K": 72, "100 K": 70, "200 K": 61, "298 K": 46, "600 K": -37, "1000 K": -202}, "vibrational_entropy_J_per_K_mol_atoms": {"50 K": 1.1, "100 K": 4.6, "200 K": 12.1, "298 K": 18.7, "600 K": 33.3, "1000 K": 45.3}, "isochoric_heat_capacity_J_per_K_mol_atoms": {"50 K": 2.8, "100 K": 7.7, "200 K": 14.4, "298 K": 18.3, "600 K": 22.8, "1000 K": 24.1}, "isochoric_specific_heat_at_298_K_J_per_g_K": 0.492, "mean_on_site_force_constant_N_per_m": {"Zn": 142, "V": 539, "N": 264}, "rms_displacement_along_one_axis_at_298_K_Å": {"Zn": 0.08, "V": 0.06, "N": 0.074}, "rms_displacement_along_one_axis_at_0_K_Å": {"Zn": 0.042, "V": 0.036, "N": 0.053}, "rms_displacement_by_axis_at_298_K_Å": {"Zn": {"a": 0.079, "b": 0.078, "c": 0.082}, "V": {"a": 0.06, "b": 0.058, "c": 0.061}, "N": {"a": 0.073, "b": 0.073, "c": 0.076}}}, "ground_state": {"method": "r²SCAN", "program": "dft", "energy_above_hull_meV_per_atom": 0, "magnetic_order": "none"}, "notes_on_the_results": {"notes": ["The zone's boundary is listed only where a wave doubles the cell. The softest mode there has 76% of its kinetic energy on Zn, 13% on N and 11% on V, and moves the atoms mostly along a. Zn moves furthest."]}, "run_times": {"this_property": ["r²SCAN single point (12 atoms, 6×6×6 k-mesh): 21 s on 4 vCPUs (AMD EPYC).", "r²SCAN single point, 89 runs: from 9 s (12 atoms, 6×6×6 k-mesh) to 23 s (24 atoms, 108 k-points) on 16 vCPUs, summing to 23 min.", "r²SCAN DFPT permittivity and Born charges with their ground state (12 atoms, 5×5×5 k-mesh, further k-points of its own for the field's response): 53 s on 4 vCPUs (Intel Xeon Platinum 8259CL).", "phonopy, phonon spectrum and thermal properties from given force constants (12 atoms): 5 s on 4 vCPUs (Intel Xeon).", "phonopy, phonon density of states from given force constants (12 atoms): 3 s on 4 vCPUs (Intel Xeon).", "phonopy, phonon dispersion from given force constants (12 atoms): 2 s on 4 vCPUs (AMD EPYC).", "Together these used 6.3 vCPU-hours."]}}